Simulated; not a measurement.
{"step": "SiBr(CH3)2* → SiBrCH3* + CH3*", "face": "W(110)", "about": "Part of a network of reactions for the thermal atomic layer deposition of W on itself. The slab was cut from the crystal at rev-vdW-DF2's lattice (a = 3.172 Å), and is 6.7 Å thick, with its lowest 50% of atoms held. In rev-vdW-DF2's tests of this slab with Cl, CO and an adatom, a finer k-mesh than the energies' moved an energy of adsorption by up to 0.04 eV (2.1%), a wider cell (where the site was the same) by 0.010 eV (0.5%), and more held layers by 0.02 eV (0.8%), where the percentages are of those energies' mean size.", "method": "Plane-wave PAW DFT in our DFT code. rev-vdW-DF2 made the structures and vibrations, from starts that learned potentials proposed, and r²SCAN+rVV10, optB88-vdW and RPBE are single points on those structures. optB88-vdW is close kin to rev-vdW-DF2, so their agreement shows little, and RPBE has no dispersion, so it binds large fragments too weakly. A star marks what is adsorbed. Each fragment is alone in its cell on a clean face, where a film that grows is crowded and rough. Energies are electronic, with no zero-point energy unless they say so. The slab is W64, with its lowest 32 atoms held, in a cell of 1.14 nm² by 27.5 Å, with a dipole correction. Its k-mesh is 3×3 for structures and 3×3 for energies, which are extrapolated from a Gaussian smearing of 0.2 eV. Each energy had a search for lower electronic states. rev-vdW-DF2's also tested for a magnet, and the other methods have spin only where it found one. Wavenumbers are with the slab held still, so by the reduced mass the stretch of a bond to one of its atoms is too low, by up to about half where that atom is much the lighter. Reactants and products are each at their lowest found, and apart, from runs that aren't among those timed here. Atoms count as bonded within 1.22 times the sum of their covalent radii plus 0.1 Å, and hollows of different stacking aren't told apart.", "search": "The learned potential PET-MAD began 36 scans and 80 guesses with the bonds half made, and refined the lowest, which it also tried at 24 other places. Another learned potential climbed from 32 copies of the lowest tops. DFT tried 5 of the lowest paths, and a lower one may exist. Moves between sites and conformers are taken to be faster than the step. One calculator jumped between all these structures, which is the likely cause of any warning on its trajectory's energy.", "known_errors": ["Against 15 barriers of small molecules on Ru, Rh, Ir and NiAl, derived from measurements (three are those of functionals that match molecular beams, one of them RPBE), the mean absolute error was 0.41 eV (46% of the mean size) in rev-vdW-DF2, 0.50 (55%) in r²SCAN+rVV10, 0.35 (39%) in optB88-vdW and 0.16 (18%) in RPBE. On average rev-vdW-DF2 put the 7 from the gas 0.56 eV (77%) too low, the 5 splittings on the surface 0.29 eV (31%) too low and the 3 recombinations 0.28 eV (22%) too high. In rev-vdW-DF2, 29 differences between them of over 0.2 eV (0.87 on average) were 58% off, and 86% had the right sign. So rev-vdW-DF2 missed our pass mark (0.2 eV and 25%, with differences under 50% off and 85% right in sign). RPBE met it. Trends between faces are barely tested. No measured case had a halogen, a precursor or a large ligand, or was on Mo or a silicide.", "A random 162 steps were searched again on PET-MAD alone, about three times as hard and from another seed. In rev-vdW-DF2 its top was over 0.1 eV lower (about 14% of a typical barrier) in 24, and that much higher in 11. Only 10 of the lower ones were converged saddles that lead to the products, and those were at most 0.5 eV lower.", "As a test of the program alone, VASP made r²SCAN+rVV10 single points on the same structures for 1099 steps of smaller fragments without spin. Its barriers differed from our DFT code's by a mean 0.004 eV (0.6% of their mean size), and by at most 0.03."], "outcome": "The top is a saddle that was converged on DFT's forces, with a negative curvature along its mode. DFT relaxations from its two sides gave the structures before and after it. Those could stop at 0.05 eV/Å, so either may be a shelf and no true minimum.", "top_above_the_reactants_eV": {"rev-vdW-DF2": 0.4, "r²SCAN+rVV10": 0.43, "optB88-vdW": 0.47, "RPBE": 0.48, "range": "0.08 eV, 18% of their mean size (0.07 eV without RPBE)"}, "reaction_energy_eV": {"rev-vdW-DF2": 0.11, "r²SCAN+rVV10": 0.08, "optB88-vdW": 0.23, "RPBE": 0.25, "range": "0.17 eV, 101% of their mean size (0.15 eV without RPBE)", "signs": "agree"}, "rates": {"about": "By transition-state theory, at kT/h over the highest in free energy of the top and the two sides, with no tunnelling, diffusion or count of equivalent paths. Where two fragments meet, a constant is per site, and is to be multiplied by both coverages. The adsorbate's atoms vibrate harmonically on a rigid slab, with imaginary modes and those under 50 cm⁻¹ raised to that, which understates the entropy of what is loosely bound.", "°C": [200, 300, 400], "forward": {"rev-vdW-DF2_zero_point_change_to_the_top_eV": -0.01, "rev-vdW-DF2_prefactor_over_the_top_at_300_°C_per_s": "6.5e+11", "log10_rate_constant_per_s": {"rev-vdW-DF2": [7.7, 8.4, 8.9], "r²SCAN+rVV10": [7.4, 8.2, 8.7], "optB88-vdW": [6.9, 7.8, 8.4], "RPBE": [6.9, 7.7, 8.3], "range": [0.8, 0.7, 0.6], "range_without_RPBE": [0.8, 0.6, 0.5]}}, "backward": {"rev-vdW-DF2_zero_point_change_to_the_top_eV": 0.05, "rev-vdW-DF2_prefactor_over_the_top_at_300_°C_per_s": "1.5e+13", "log10_rate_constant_per_s": {"rev-vdW-DF2": [9.6, 10.2, 10.7], "r²SCAN+rVV10": [8.9, 9.7, 10.2], "optB88-vdW": [10.1, 10.6, 11.0], "RPBE": [10.2, 10.8, 11.2], "range": [1.3, 1.1, 1.0], "range_without_RPBE": [1.2, 0.9, 0.8]}}}, "in_rev-vdW-DF2": {"apart": {"SiBr(CH3)2*": "Br to 3 W", "CH3*": "C to 3 W", "SiBrCH3*": "Br to 1 W"}, "along_the_path": {"before": {"eV_against_the_top_on_the_structures_mesh": -0.38, "parting_C1–Si5_Å": 1.92, "bonded": "Br to 3 W"}, "top": {"eV_against_the_top_on_the_structures_mesh": 0.0, "parting_C1–Si5_Å": 2.29, "bonded": "C to 2 W; H to 1 W; Br to 2 W"}, "after": {"eV_against_the_top_on_the_structures_mesh": -0.09, "parting_C1–Si5_Å": 3.04, "bonded": "C to 3 W; Br to 1 W"}}, "at_the_top": {"bonds_to_the_slab_Å": {"C1–W(s)": [2.45, 2.49], "H3–W(s)": [2.06], "Br10–W(s)": [2.72, 2.88]}, "own_bonds_Å": {"C1–Si5": 2.29, "Si5–C6": 1.91, "Si5–Br10": 2.62}, "bader_charge_e": -0.55, "bader_charges_e": {"C1": -0.61, "Si5": 1.15, "C6": -0.74, "Br10": -0.53}, "work_function_eV": {"clean": 5.02, "with_it": 4.43}, "d_band_centre_of_the_bonded_atoms_when_clean_eV": 0.0, "largest_move_of_a_slab_atom_Å": 0.07, "wavenumbers_cm-1": "153i 36 50 66 109 116 144 165 178 200 258 273 319 605 675 681 732 848 1050 1127 1214 1308 1376 1388 2518 2780 2889 2961 2992 3054", "structure_Å": "C1 0.00 0.00 2.08; H2 0.72 -0.85 2.13; H3 -1.12 -0.19 2.03; H4 0.24 0.94 2.59; Si5 -0.49 -1.18 3.99; C6 1.14 -2.17 4.10; H7 1.46 -2.68 3.17; H8 1.95 -1.47 4.40; H9 1.05 -2.93 4.89; Br10 -1.61 -2.97 2.43; W(s) -1.35 -0.03 -0.01; W(s) 1.37 -0.13 0.06; W(s) -3.20 -2.67 0.05; W(s) -0.43 -2.76 0.00"}}, "run_times": ["a search for a fragment's poses with the learned potential PET-MAD (74 atoms): 875 s on 16 vCPUs (Intel Xeon).", "a search for a step's saddles with the learned potential PET-MAD (74 atoms): 2,959 s on 16 vCPUs (Intel Xeon).", "rev-vdW-DF2 search for a saddle and its ends in our DFT code, with the learned potential PET-MAD choosing the steps, 3 runs (74 atoms): 1,746 to 3,141 s each on 16 vCPUs (AMD EPYC, Intel Xeon).", "rev-vdW-DF2 relaxation of a slab in our DFT code (64 atoms): 78 s on 16 vCPUs (Intel Xeon).", "rev-vdW-DF2 single point on a slab in our DFT code, with a search for lower electronic states, 3 runs (64 to 74 atoms): 57 to 304 s each on 16 vCPUs (AMD EPYC, Intel Xeon).", "r²SCAN+rVV10 single point on a slab in our DFT code, with a search for lower electronic states, 2 runs (64 to 74 atoms): 218 to 232 s each on 16 vCPUs (Intel Xeon).", "optB88-vdW single point on a slab in our DFT code, with a search for lower electronic states, 2 runs (64 to 74 atoms): 48 to 58 s each on 16 vCPUs (AMD EPYC).", "RPBE single point on a slab in our DFT code, with a search for lower electronic states, 2 runs (64 to 74 atoms): 47 to 58 s each on 16 vCPUs (AMD EPYC, Intel Xeon).", "searches for saddles and their ends with a learned potential, and not DFT (74 atoms): 31 s on one shared H100.", "rev-vdW-DF2 relaxation of a held top in our DFT code, with the learned potential PET-MAD choosing the steps (74 atoms): 137 s on 16 vCPUs (AMD EPYC).", "rev-vdW-DF2 force constants of an adsorbate by finite differences in our DFT code, 2 runs (74 atoms): 940 to 1,233 s each on 16 vCPUs (AMD EPYC, Intel Xeon)."]}